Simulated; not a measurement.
{"material": "amorphous Si₈₈Mg₁₂ oxynitride with 59% N", "family": "silicate glasses and oxynitrides", "design": {"base": "Si", "second": "Mg", "second_percent": 12, "third": null, "third_percent": 0, "fourth": null, "fourth_percent": 0, "nitrogen": 59}, "nominal_atomic_percent": {"Mg": 4.89, "N": 34.94, "O": 24.28, "Si": 35.89}, "method": "The learned potential PET-MAD-S 1.6 cooled 6 melts of about 102 atoms (starting temperature 3700 to 4100 K) at 81 to 91 K/ps, with its pressure corrected to DFT's, to 45% of their starting temperature, and then to 300 K in a few ps. r²SCAN+rVV10 then relaxed each glass's atoms and volume at 0 K. Springs kept the hot anions from pairing. So fast a quench leaves more disorder than a real glass has, and the composition may really crystallise or unmix. VASP then calculated the cells in r²SCAN+rVV10 at one k-point, without spin. A cell counts as relaxed if no force is over 0.15 eV/Å. A learned potential proposes how the ions follow a strain or a field, and directions in which it slides are pinned. That can leave one cell's modulus a fifth too high. The moduli are Voigt's averages, an upper bound. Neighbours are counted within 1.32 times the cation's usual distance to its three nearest anions, and their means are over the cations. The mean bond length averages each kind of bond's median. The formation energy is from the elements' crystals and molecules, whose runs had their own cutoff and k-meshes, with no correction. The electrons' responses are plain r²SCAN's. The spectrum is of independent electrons on a finer mesh, with the empty bands raised by HSE06's shift. Tauc's line is fitted where α is 30,000 to 200,000 per cm, and no gap is given where it ends well below the cells' lowest transitions. The index is at 633 nm, from ε∞ in a finite field, with that spectrum's dispersion.", "check_against_measurements": {"summary": "Against measurements on dense films and bulk glasses of oxides and oxynitrides, this method's mean error, and its root-mean-square error in a change, were: density 1% low and 5% (45 cases); Young's modulus 18% low and 21% (29 cases); index 1% high and 3% (34 cases); dielectric constant κ 3% low and 37% (76 cases); Tauc gap 13% low and 23% (31 cases, and 1 with no value). Over amorphous materials of all sorts, they were 1% high and 2% for 50 bond lengths, and 1% high and 13% for 53 coordination numbers. No formation energy or thermal conductivity was compared.", "properties": {"density": {"bar": "met", "least_change_taken_as_resolved": "12%"}, "Young's modulus": {"bar": "missed, with an error in a change of 21% (23% among films), against a bar of 11% and 64% for predicting no change", "least_change_taken_as_resolved": "26%"}, "refractive index": {"bar": "missed, with an error in a change of 4.1% among films, against a bar of 3.5% and 19% for predicting no change", "least_change_taken_as_resolved": "7%"}, "dielectric constant κ": {"bar": "missed, with an error in a change of 37% (45% among films), against a bar of 15% and 90% for predicting no change", "least_change_taken_as_resolved": "45%"}, "Tauc gap": {"bar": "missed, with an error in a change of 23%, against a bar of 9% and 39% for predicting no change", "least_change_taken_as_resolved": "26%"}, "mean bond length": {"bar": "missed, with an error in a change of 2.7% among films, against a bar of 2% and 22% for predicting no change", "least_change_taken_as_resolved": "4%"}, "mean coordination number": {"bar": "missed, with an error in a change of 13% (15% among films), against a bar of 10% and 69% for predicting no change", "least_change_taken_as_resolved": "17%"}}}, "density_g_per_cm3": {"mean": 2.887, "standard_error": 0.02, "cells": 6}, "youngs_modulus_gpa": {"mean": 180.46, "standard_error": 4.231, "cells": 6}, "refractive_index": {"mean": 1.837, "standard_error": 0.006, "cells": 4}, "static_dielectric_constant": {"mean": 7.522, "standard_error": 0.19, "cells": 4}, "tauc_gap_ev": {"mean": 5.021, "standard_error": 0.125, "cells": 4}, "mean_coordination": {"mean": 4.096, "standard_error": 0.027, "cells": 6}, "mean_bond_length_angstrom": {"mean": 1.76, "standard_error": 0.004, "cells": 6}, "formation_energy_ev_per_atom": {"mean": -1.779, "standard_error": 0.009, "cells": 6}, "reuss_lower_bound_on_youngs_modulus_gpa": 171.876, "neighbours": {"Mg": {"N": {"number": 2.333, "median_distance_angstrom": 2.135}, "O": {"number": 2.3, "median_distance_angstrom": 2.083}}, "N": {"Mg": {"number": 0.327, "median_distance_angstrom": 2.135}, "Si": {"number": 2.79, "median_distance_angstrom": 1.734}}, "O": {"Mg": {"number": 0.463, "median_distance_angstrom": 2.083}, "Si": {"number": 1.933, "median_distance_angstrom": 1.646}}, "Si": {"N": {"number": 2.714, "median_distance_angstrom": 1.734}, "O": {"number": 1.309, "median_distance_angstrom": 1.646}}}, "spectrum": {"note": "Near and below the gap it includes the defect states that so fast a quench leaves.", "photon_energy_ev": [4.0, 4.5, 5.0, 5.5, 6.0, 6.5, 7.0, 7.5, 8.0], "epsilon_2": [0.0, 0.021, 0.058, 0.135, 0.349, 0.654, 1.124, 1.571, 2.07]}, "notes_on_the_results": {"remarks": ["HSE06's highest filled and lowest empty levels at Γ, which may be a defect's, lie 4.72, 4.19, 4.23, 4.18 eV apart in the cells. It puts the six levels on each side of the gap 0.95 eV further apart, on average, than r²SCAN does.", "Tauc's line is fitted to the cells' mean r²SCAN spectrum of independent electrons, raised by that much, where α is 30,000 to 200,000 cm⁻¹. α first reaches 10,000 cm⁻¹ at 5.15 eV and 100,000 cm⁻¹ at 6.55 eV.", "The cells' own indices are 1.824, 1.848, 1.849, 1.828, and those cells' mean density is 2.872 g/cm³."]}, "run_times": ["melt and quench on the learned potential PET-MAD-S 1.6 (with VASP's single points, to correct its pressure), 6 runs (98 to 103 atoms): 2,980 to 4,328 s each on 4 vCPUs (AMD EPYC, Intel Xeon).", "r²SCAN+rVV10 relaxation in VASP, 6 runs (98 to 103 atoms): 221 to 619 s each on 16 vCPUs (AMD EPYC, Intel Xeon).", "r²SCAN response to a field in VASP, 4 runs (98 to 103 atoms): 415 to 749 s each on 16 vCPUs (Intel Xeon).", "r²SCAN+rVV10 force constants in VASP, 4 runs (98 to 103 atoms): 445 to 876 s each on 16 vCPUs (AMD EPYC, Intel Xeon).", "r²SCAN+rVV10 elastic constants in VASP, 6 runs (98 to 103 atoms): 474 to 815 s each on 16 vCPUs (AMD EPYC, Intel Xeon).", "HSE06 levels in VASP, 4 runs (98 to 103 atoms): 74 to 112 s each on 16 vCPUs (Intel Xeon).", "r²SCAN optical spectrum in VASP, 4 runs (98 to 103 atoms): 313 to 583 s each on 16 vCPUs (AMD EPYC, Intel Xeon)."]}